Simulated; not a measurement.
{"formula": "Zr6As2N", "space_group": "C2/m", "property": "optical response and colour of a metal", "method": {"name": "r²SCAN", "program": "dft", "known_error": "In our tests on 21 metals, its reflectance near 633 nm missed the measured one by 4 percentage points in the median, but by 19 to 28 in copper, TiN and AuAl₂, and in an earlier test by 38 in VN."}, "notes": ["The spectrum is that of independent particles, without local fields or spin–orbit coupling. The free electrons' damping isn't calculated, but taken as 0.1 eV. The transitions between bands are smeared by 0.1 eV, and their lifetimes, which would smooth peaks and dips, are left out.", "A reflectance is a flat surface's at normal incidence, and the colour is that of its mirror reflection in daylight. They and ε are means over polarisations. The film is free-standing and has that mean ε, and the sunlight is AM1.5G. The sphere is far smaller than the wavelength, and a value for a range is a mean over photon energy.", "The lowest plasmon is taken as the first energy at which ε₁ rises through zero with an ε₂ under 2, or under 5 if that zero is sharp. The strongest peak of energy loss can lie far higher. Over 8 eV ε₁ often grazes zero, so the plasmon can be many eV wide, and another zero could have counted. Its energy hasn't been tested against measurement."], "values": {"unscreened_plasma_energy_of_free_electrons_eV": 2.91, "least_unscreened_plasma_energy_over_polarisations_eV": 1.91, "polarisation_of_plasmon_and_onset": "in the direction in which the crystal conducts best", "lowest_plasmon_eV": 18.18, "interband_onset_eV": null, "reflectance_percent": {"450 nm": 51, "550 nm": 52, "633 nm": 53, "650 nm": 53}, "permittivity_at_633_nm": {"ε1": 4.7, "ε2": 23}, "interband_ε2": {"0.5 eV": 52, "0.75 eV": 36, "1 eV": 24, "1.25 eV": 24, "1.5 eV": 21, "2 eV": 22, "3 eV": 13, "5 eV": 10}, "colour_CIELAB": {"L*": 77, "a*": 0, "b*": 2, "C*": 2}, "sunlight_absorbed_by_an_opaque_piece_percent": 47, "daylight_through_a_10_nm_film_percent": 22, "width_of_hyperbolic_range_eV": 0.0, "absorption_of_a_small_sphere_in_water_um2_per_um3": {"400 to 700 nm": 14, "700 to 1350 nm": 5.3}, "mean_interband_ε2_from_800_to_2500_nm": 29}, "structure": {"cell": {"a": 10.933, "b": 3.552, "c": 8.629, "beta": 91.12}, "sites": [["Zr", "4i", 0.0571, 0, 0.7512], ["Zr", "4i", 0.3619, 0, 0.5514], ["Zr", "4i", 0.3683, 0, 0.9555], ["As", "4i", 0.2451, 0, 0.2502], ["N", "2a", 0, 0, 0]], "relaxed_in": "r²SCAN", "starting_structure": "a calculated one from the Alexandria database"}, "ground_state": {"method": "r²SCAN", "program": "dft", "energy_above_hull_meV_per_atom": 26, "magnetic_order": "none"}, "notes_on_the_results": {"notes": ["The free electrons' plasma energy is 2.91 eV (3.8 along b, 2.7 nearly perpendicular to the ab plane and 1.9 at 8° from a). The plasmon is given for light polarised in the direction in which the crystal conducts best. That polarisation's ε₁ first rises through zero at 1.25 eV, but with an ε₂ of 21 that is too damped to count as a plasmon. The lowest zero that is sharp, or has little loss, is the plasmon at 18.18 eV.", "For light polarised in the direction in which the crystal conducts best, the ε₂ of the transitions between bands is already over 1 at 0.3 eV, the lowest energy that is looked at, so no onset is given. A clear window, in which it stays under 1 just above the plasmon, is looked for only where the plasmon lies under 5 eV.", "At 633 nm, depending on the polarisation, the reflectance runs from 50 to 56%, a contrast of 7 points by the unrounded values.", "The absorption of a small sphere of it in water has no strong, clear peak between 0.5 and 5 eV, but rises to 45 μm² per μm³ by 5 eV. The sphere's plasmon needs ε₁ near −3.5 and a small ε₂.", "From 2.16 eV to 3.50 eV, ε₁ is negative for one polarisation and positive for another, and that is the widest of several such stretches. But to count as hyperbolic it has to be larger in size than ε₂ in both, and no such range is 0.05 eV wide. Within that stretch it comes nearest at 2.88 eV, where ε is −3.3 + 13i along b and 2.1 + 14i at 5° from c."]}, "run_times": {"this_property": ["r²SCAN single point with independent-particle optics (9 atoms, 384 k-points, 135 bands, k·p interpolation between the k-points): 2.5 min on 4 vCPUs (AMD EPYC)."]}}